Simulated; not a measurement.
{"series": "Al adatoms on faces of Rh", "what_changes": "the face", "about": "These values are gathered from the members' own records, and the series may have further members that aren't given here. A pair of members is compared in the methods that have both. The methods disagree on it if two put it in opposite orders, each by more than any stated margin, and it's otherwise too close to tell if one is within that margin. Signs are counted likewise. A percentage is null where the mean size is within the margin. Agreement between methods doesn't show that they're right.", "quantities": [{"quantity": "barrier for hopping, in the easiest direction, in eV", "methods_and_checks": ["Plane-wave PAW in the DFT code. Sites and paths were searched on a learned potential that was corrected to each member's first method, and were converged in every semilocal one, while any hybrid's values are single points. A barrier for hopping is the highest saddle on the lowest route that was found from the adatom's lowest site to a copy of it, less that site's energy. On flat faces, mostly of metals, r²SCAN+rVV10's barriers have a median error of 26% against 87 measurements, which misses our mark of 20%."], "members": [{"member": "Rh(100)", "note": "Its own record lists a doubt.", "r²SCAN+rVV10": 1.031, "PBEsol": 1.006, "RPBE": 0.925}, {"member": "Rh(110)", "note": "Its own record lists a doubt.", "PBEsol": 0.288, "r²SCAN+rVV10": 0.221, "RPBE": 0.25}, {"member": "Rh(111)", "note": "Its own record lists a doubt.", "PBEsol": 0.205, "r²SCAN+rVV10": 0.212, "RPBE": 0.188}], "agreement": {"margin": 0.02, "all methods": {"on_each_member's_sign": {"agree": 3, "disagree": 0}, "on_each_pair's_order": {"agree": 2, "disagree": 0, "too_close_to_tell": 1}}, "PBEsol against r²SCAN+rVV10": {"on_each_member's_sign": {"agree": 3, "disagree": 0}, "on_each_pair's_order": {"agree": 2, "disagree": 0, "too_close_to_tell": 1}, "mean_difference": 0.0117, "mean_absolute_difference_as_percent_of_the_mean_size": 6.8, "mean_absolute_difference_in_changes_between_members_as_percent_of_their_mean_size": 11.2}, "RPBE against r²SCAN+rVV10": {"on_each_member's_sign": {"agree": 3, "disagree": 0}, "on_each_pair's_order": {"agree": 2, "disagree": 0, "too_close_to_tell": 1}, "mean_difference": -0.0337, "mean_absolute_difference_as_percent_of_the_mean_size": 10.9, "mean_absolute_difference_in_changes_between_members_as_percent_of_their_mean_size": 16.5}}}, {"quantity": "barrier for exchange with a surface atom, in eV", "methods_and_checks": ["Plane-wave PAW in the DFT code. Sites and paths were searched on a learned potential that was corrected to each member's first method, and were converged in every semilocal one, while any hybrid's values are single points. In an exchange the adatom takes a surface atom's place, and that atom becomes the adatom. On flat faces, mostly of metals, r²SCAN+rVV10's barriers have a median error of 26% against 87 measurements, which misses our mark of 20%."], "members": [{"member": "Rh(100)", "note": "Its own record lists a doubt.", "r²SCAN+rVV10": 1.315, "PBEsol": 1.448, "RPBE": 1.105}, {"member": "Rh(110)", "note": "Its own record lists a doubt.", "PBEsol": 0.714, "r²SCAN+rVV10": 0.502, "RPBE": 0.569}], "agreement": {"margin": 0.02, "all methods": {"on_each_member's_sign": {"agree": 2, "disagree": 0}, "on_each_pair's_order": {"agree": 1, "disagree": 0}}, "PBEsol against r²SCAN+rVV10": {"on_each_member's_sign": {"agree": 2, "disagree": 0}, "on_each_pair's_order": {"agree": 1, "disagree": 0}, "mean_difference": 0.172, "mean_absolute_difference_as_percent_of_the_mean_size": 19.0, "mean_absolute_difference_in_changes_between_members_as_percent_of_their_mean_size": 9.7}, "RPBE against r²SCAN+rVV10": {"on_each_member's_sign": {"agree": 2, "disagree": 0}, "on_each_pair's_order": {"agree": 1, "disagree": 0}, "mean_difference": -0.0715, "mean_absolute_difference_as_percent_of_the_mean_size": 15.2, "mean_absolute_difference_in_changes_between_members_as_percent_of_their_mean_size": 34.1}}}, {"quantity": "adsorption energy, in eV", "methods_and_checks": ["Plane-wave PAW in the DFT code. Sites and paths were searched on a learned potential that was corrected to each member's first method, and were converged in every semilocal one, while any hybrid's values are single points. An adsorption energy is from the clean slab and the free atom, and is negative where the atom binds. Against 26 measured adsorption energies of metal atoms, nearly all on metals, r²SCAN+rVV10's median error is 26% (0.53 eV; always guessing the measured median gives 15%), and it binds too strongly in 21. That misses our mark of 10%."], "members": [{"member": "Rh(100)", "note": "Its own record lists a doubt.", "r²SCAN+rVV10": -5.533, "PBEsol": -5.497, "RPBE": -4.635}, {"member": "Rh(110)", "note": "Its own record lists a doubt.", "PBEsol": -5.593, "r²SCAN+rVV10": -5.436, "RPBE": -4.704}, {"member": "Rh(111)", "note": "Its own record lists a doubt.", "PBEsol": -4.751, "r²SCAN+rVV10": -4.746, "RPBE": -3.955}], "agreement": {"margin": 0.02, "all methods": {"on_each_member's_sign": {"agree": 3, "disagree": 0}, "on_each_pair's_order": {"agree": 2, "disagree": 1}}, "PBEsol against r²SCAN+rVV10": {"on_each_member's_sign": {"agree": 3, "disagree": 0}, "on_each_pair's_order": {"agree": 2, "disagree": 1}, "mean_difference": -0.042, "mean_absolute_difference_as_percent_of_the_mean_size": 1.3, "mean_absolute_difference_in_changes_between_members_as_percent_of_their_mean_size": 24.5}, "RPBE against r²SCAN+rVV10": {"on_each_member's_sign": {"agree": 3, "disagree": 0}, "on_each_pair's_order": {"agree": 2, "disagree": 1}, "mean_difference": 0.807, "mean_absolute_difference_as_percent_of_the_mean_size": 15.4, "mean_absolute_difference_in_changes_between_members_as_percent_of_their_mean_size": 21.1}}}]}